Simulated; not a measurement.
{"formula": "DyBi", "space_group": "Fm-3m", "property": "Bader charges", "method": {"name": "r²SCAN+rVV10, with Bader's analysis of the density", "program": "our DFT code", "known_error": "In our tests on ten compounds of lanthanides with 4f in the core, our DFT code's charge on the lanthanide was 0.03 to 0.08 e higher than VASP's, and no other element's differed by more."}, "notes": ["A Bader charge is not an oxidation state: in a salt it's usually smaller, and in an alloy it also counts how the atoms share the space.", "Our own script averages the atoms' charges, and gives any maximum of the density on a bond between two like atoms of a non-metal or metalloid to those atoms.", "Electrons between the atoms, as in an electride, count as an atom's unless the density has a maximum there.", "The values leave out spin–orbit coupling.", "The remaining notes are on the crystal's structure and ground state.", "Dy is calculated as trivalent, with its 4f electrons held in the core, so their moment and levels are left out. Its PAW file is pslibrary's, regenerated with an added f projector that was set by agreement with VASP.", "The ground state's values with spin–orbit coupling are our DFT code's without it, plus the changes that VASP finds in r²SCAN, since our DFT code can't add it with our PAW files that hold 4f electrons in the core."], "values": {"mean_charges_e": {"Dy": 1.6, "Bi": -1.6}, "mean_basin_volumes_Å3": {"Dy": 18.8, "Bi": 42.7}}, "structure": {"cell": {"a": 6.265}, "sites": [["Dy", "4a", 0, 0, 0], ["Bi", "4b", 0.5, 0.5, 0.5]], "relaxed_in": "r²SCAN+rVV10", "starting_structure": "a calculated one from the Materials Project"}, "ground_state": {"method": "r²SCAN+rVV10", "program": "our DFT code", "energy_above_hull_meV_per_atom": 0, "magnetic_order_without_4f_moments": "none"}, "run_times": {"this_property": ["Our DFT code, r²SCAN+rVV10 single point with Bader charges (2 atoms, 15×15×15 k-mesh): 8 s on 4 vCPUs (AMD EPYC)."]}}